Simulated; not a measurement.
{"material": "Ni₃B on Si(110)", "family": "metallic compounds on silicon and germanium", "design": {"semiconductor": "Si", "face": "(110)", "contact": "Ni3B"}, "name": "Ni₃B on Si(110)", "semiconductor": "Si", "semiconductor_face": "(110)", "contact": "Ni3B", "contact_structure": "relaxed from COD 8102955", "contact_space_group": "Pnma", "spin": "none, so any magnetic order is left out", "terminating_element": null, "segregated_element": null, "method": "Periodic cells of alternating semiconductor and contact, each with two interfaces and its own orientation of the contact, which takes the strain. The learned potential PET-MAD chose each cell's endings and arrangement. Our DFT code then relaxed all but the semiconductor's middle in r²SCAN (PAW, 480 eV). A barrier joins r²SCAN's Fermi level to the bulk's HSE06 band edges through the electrostatic potential in that middle, with spin–orbit coupling in the valence edge. It and the interface energy are means of the cell's two interfaces. The interface energy is against the bulk semiconductor and the strained contact, whose strain energy is the learned potential's, at the chemical potentials given, which are in the middle of any range that is left free, and against the pure element for any added atoms. That with no reservoir has each cell at the potentials that favour it least, of those that the two crystals allow. A relaxation has settled once its forces are under 0.12 eV/Å and the next step promises under 0.03 eV, or once they are under 0.35 eV/Å and two steps have gained under 0.03 eV.", "check_against_measurements": {"summary": "This method failed its comparison with measurements on such contacts. Against published barriers of 12 compound contacts on Si and Ge, half of them sputtered nitrides and most with one reading, it was 0.30 eV off (root mean square). The difference between two contacts was 0.36 eV off, which is worse than the 0.26 eV of predicting none, and had the right sign in only 7 of 18 pairs that differ by 0.2 eV or more. Three of the nitrides, including the worst miss, had an amorphous layer at the interface, which the calculation lacks, but it fails without them too. SiGe and interface energies are unchecked. So these values are this method's, and aren't known to be a real contact's.", "properties": {}}, "notes": ["every interface is clean and at 0 K; the search lets the outer 3 to 4 Å of each crystal mix, which for a reactive metal can take up most or all of the contact, as that may be only 11 Å thick", "the search is short and can miss the lowest arrangement, and the barriers have no image lowering or band bending", "the k-mesh is shifted to leave out the zone's centre, so states at a band's very edge aren't sampled; a negative barrier means that the Fermi level lies in the band, and its size is rough", "VASP supplied the band edges' small steps from the k-mesh to the true extrema, and the spin–orbit shift"], "caution": "Some of these results are doubtful; see the notes after them.", "electron_barrier_eV": 0.51, "hole_barrier_eV": 0.61, "hse06_band_gap_eV": 1.12, "interface_energy_J_per_m2": -0.04, "interface_energy_with_no_reservoir_J_per_m2": 0.25, "values_are": "means over the cells", "cells_without_a_result": 0, "barrier_standard_error_eV": 0.08, "barrier_standard_error_is": "from the 0.14 eV by which such a contact's cells usually scatter", "chemical_potentials_against_the_elements_eV": {"Si": 0.0, "Ni": -0.16, "B": -0.48}, "cells": [{"contact_face": "(011)", "contact_strains_percent": [5.8, -2.2], "area_angstrom2": 41.8, "formula": "B12Ni48Si51", "electron_barrier_eV": 0.41, "hole_barrier_eV": 0.71, "interface_energy_J_per_m2": -0.04, "depth_of_the_deepest_atom_whose_bonding_differs_from_the_bulks_angstrom": 3.9, "k_mesh": [6, 4, 1], "largest_force_eV_per_angstrom": 0.06, "relaxation_settled": true, "thickest_mixed_layer_angstrom": 1.9, "contact_atoms": 60, "contact_atoms_over_3.6_angstrom_from_the_semiconductors": 30, "structure_from_the_learned_potential": {"lattice_angstrom": [[0.0, 5.44, 0.0], [-7.693, 0.0, 0.0], [-1.493, -0.266, 36.673]], "species": ["B", "B", "Ni", "Ni", "Ni", "Ni", "B", "B", "Ni", "Ni", "Ni", "Ni", "Ni", "Ni", "Ni", "Ni", "Si", "Si", "Si", "Si", "Ni", "Ni", "Si", "Si", "Si", "Si", "Si", "Si", "Si", "Si", "Si", "Si", "Si", "Si", "Si", "Si", "Si", "Si", "Si", "Si", "Si", "Si", "Si", "Si", "Si", "Si", "Si", "Si", "Si", "Si", "Si", "Si", "Si", "Si", "Si", "Si", "Si", "Si", "Si", "Si", "Si", "Si", "Si", "Ni", "Si", "Si", "Si", "Ni", "Si", "Ni", "Ni", "Si", "Si", "Ni", "Ni", "Ni", "Ni", "Ni", "Ni", "B", "B", "Ni", "Ni", "Ni", "Ni", "B", "B", "Ni", "Ni", "Ni", "Ni", "Ni", "Ni", "Ni", "Ni", "B", "B", "Ni", "Ni", "Ni", "Ni", "B", "B", "Ni", "Ni", "Ni", "Ni", "Ni", "Ni", "Ni", "Ni"], "cartesian_positions_angstrom": [[-5.817, 0.93, -16.059], [-1.951, 2.312, -15.97], [-0.241, 1.242, -15.629], [-4.051, 1.938, -15.618], [-2.751, 3.936, -15.001], [-6.569, 4.762, -14.962], [-4.909, 3.612, -14.739], [-1.043, 5.036, -14.683], [-6.093, 1.996, -14.367], [-2.247, 1.158, -14.24], [-0.577, 3.157, -13.934], [-4.466, 5.428, -13.666], [-3.941, 2.696, -13.168], [-0.089, 0.496, -13.1], [-2.216, 4.596, -12.686], [-6.142, 3.791, -12.685], [-5.727, 1.427, -12.271], [-1.824, 2.188, -12.238], [-4.21, 4.283, -11.624], [-0.305, 4.231, -11.549], [-3.621, 1.142, -11.292], [-7.542, 2.013, -11.059], [-1.917, 1.463, -9.748], [-5.766, 1.362, -9.682], [-0.077, 5.452, -9.583], [-3.964, 5.291, -9.529], [-1.908, 2.718, -7.742], [-5.766, 2.732, -7.738], [-7.69, 4.09, -7.674], [-3.821, 4.046, -7.6], [-5.775, 1.374, -5.791], [-1.911, 1.368, -5.791], [-3.845, 0.03, -5.743], [0.004, 0.002, -5.76], [-3.846, 4.08, -3.846], [0.0, 4.08, -3.846], [-1.923, 2.72, -3.846], [-5.77, 2.72, -3.846], [-1.923, 1.36, -1.923], [-5.77, 1.36, -1.923], [0.0, 0.0, -1.923], [-3.846, 0.0, -1.923], [0.0, 4.08, 0.0], [-3.846, 4.08, 0.0], [-5.77, 2.72, 0.0], [-1.923, 2.72, 0.0], [-5.77, 1.36, 1.923], [-1.923, 1.36, 1.923], [-3.846, 0.0, 1.923], [0.0, 0.0, 1.923], [-3.846, 4.08, 3.846], [0.0, 4.08, 3.846], [-1.923, 2.72, 3.846], [-5.77, 2.72, 3.846], [-1.924, 1.37, 5.833], [-5.782, 1.352, 5.75], [-0.007, 0.0, 5.742], [-3.851, 0.019, 5.752], [-7.678, 4.042, 7.618], [-3.827, 4.085, 7.64], [-5.719, 2.68, 7.7], [-1.913, 2.714, 7.813], [-0.34, 0.208, 9.274], [-6.106, 4.3, 9.495], [-5.847, 1.253, 9.576], [-3.895, 5.267, 9.651], [-1.895, 1.984, 10.081], [-1.942, 5.3, 10.876], [-7.561, 4.477, 11.324], [-7.537, 1.37, 11.318], [-3.828, 1.454, 11.237], [-3.477, 3.656, 11.352], [-5.798, 2.78, 11.354], [-5.331, 5.041, 11.892], [-1.451, 3.063, 12.038], [-0.805, 5.434, 13.169], [-4.592, 2.746, 13.19], [-3.091, 4.732, 13.243], [-6.953, 3.453, 13.228], [-4.419, 0.749, 13.448], [-0.582, 1.946, 13.53], [-6.419, 1.077, 13.754], [-2.588, 1.626, 13.857], [-5.145, 4.629, 14.571], [-1.299, 3.55, 14.582], [-7.27, 4.804, 14.852], [-3.421, 3.381, 14.88], [-4.584, 1.682, 15.323], [-0.711, 1.012, 15.34], [-2.907, 5.238, 15.647], [-6.755, 2.927, 15.615], [-2.414, 2.498, 16.469], [-6.258, 0.203, 16.468], [-0.731, 4.434, 16.739], [-4.582, 3.698, 16.734], [-1.876, 0.624, 17.205], [-5.748, 2.087, 17.181], [-0.23, 1.818, 17.52], [-4.083, 0.926, 17.525], [-2.747, 4.422, 18.106], [-6.577, 3.742, 18.116], [-1.048, 3.384, 18.492], [-4.882, 4.773, 18.49], [-2.264, 1.77, 18.843], [-6.108, 0.952, 18.835], [-0.646, 5.293, 19.088], [-4.477, 2.869, 19.131], [-7.661, 2.602, 20.026], [-3.829, 0.134, 20.034], [-6.048, 4.544, 20.373], [-2.203, 3.65, 20.346]]}, "structure_relaxed_in_r2scan": {"lattice_angstrom": [[0.0, 5.44, 0.0], [-7.693, 0.0, 0.0], [-1.519, -0.254, 36.649]], "species": ["B", "B", "Ni", "Ni", "Ni", "Ni", "B", "B", "Ni", "Ni", "Ni", "Ni", "Ni", "Ni", "Ni", "Ni", "Si", "Si", "Si", "Si", "Ni", "Ni", "Si", "Si", "Si", "Si", "Si", "Si", "Si", "Si", "Si", "Si", "Si", "Si", "Si", "Si", "Si", "Si", "Si", "Si", "Si", "Si", "Si", "Si", "Si", "Si", "Si", "Si", "Si", "Si", "Si", "Si", "Si", "Si", "Si", "Si", "Si", "Si", "Si", "Si", "Si", "Si", "Si", "Ni", "Si", "Si", "Si", "Ni", "Si", "Ni", "Ni", "Si", "Si", "Ni", "Ni", "Ni", "Ni", "Ni", "Ni", "B", "B", "Ni", "Ni", "Ni", "Ni", "B", "B", "Ni", "Ni", "Ni", "Ni", "Ni", "Ni", "Ni", "Ni", "B", "B", "Ni", "Ni", "Ni", "Ni", "B", "B", "Ni", "Ni", "Ni", "Ni", "Ni", "Ni", "Ni", "Ni"], "cartesian_positions_angstrom": [[-5.801, 0.923, -16.046], [-1.945, 2.288, -15.963], [-0.238, 1.233, -15.611], [-4.046, 1.927, -15.606], [-2.747, 3.902, -15.005], [-6.567, 4.76, -14.984], [-4.916, 3.6, -14.746], [-1.056, 5.026, -14.696], [-6.095, 1.987, -14.361], [-2.247, 1.163, -14.221], [-0.566, 3.137, -13.919], [-4.471, 5.462, -13.701], [-3.946, 2.695, -13.162], [-0.071, 0.445, -13.107], [-2.21, 4.577, -12.725], [-6.128, 3.818, -12.721], [-5.728, 1.428, -12.266], [-1.848, 2.203, -12.22], [-4.206, 4.312, -11.647], [-0.302, 4.195, -11.544], [-3.664, 1.179, -11.25], [-7.561, 1.968, -11.073], [-1.913, 1.457, -9.76], [-5.759, 1.367, -9.685], [-0.077, 5.439, -9.59], [-3.982, 5.262, -9.534], [-1.908, 2.708, -7.751], [-5.761, 2.728, -7.742], [-7.691, 4.087, -7.674], [-3.817, 4.042, -7.591], [-5.776, 1.377, -5.791], [-1.909, 1.37, -5.792], [-3.843, 0.032, -5.743], [0.006, 0.001, -5.76], [-3.846, 4.08, -3.846], [0.0, 4.08, -3.846], [-1.923, 2.72, -3.846], [-5.77, 2.72, -3.846], [-1.923, 1.36, -1.923], [-5.77, 1.36, -1.923], [0.0, 0.0, -1.923], [-3.846, 0.0, -1.923], [0.0, 4.08, 0.0], [-3.846, 4.08, 0.0], [-5.77, 2.72, 0.0], [-1.923, 2.72, 0.0], [-5.77, 1.36, 1.923], [-1.923, 1.36, 1.923], [-3.846, 0.0, 1.923], [0.0, 0.0, 1.923], [-3.846, 4.08, 3.846], [0.0, 4.08, 3.846], [-1.923, 2.72, 3.846], [-5.77, 2.72, 3.846], [-1.925, 1.369, 5.836], [-5.782, 1.358, 5.758], [-0.005, -0.003, 5.752], [-3.852, 0.012, 5.761], [-7.687, 4.048, 7.63], [-3.833, 4.073, 7.656], [-5.733, 2.658, 7.719], [-1.906, 2.701, 7.829], [-0.33, 0.25, 9.26], [-6.093, 4.327, 9.462], [-5.842, 1.246, 9.594], [-3.9, 5.246, 9.664], [-1.895, 1.989, 10.107], [-1.945, 5.297, 10.856], [-7.55, 4.498, 11.314], [-7.544, 1.394, 11.335], [-3.851, 1.433, 11.226], [-3.472, 3.642, 11.361], [-5.787, 2.793, 11.329], [-5.321, 5.017, 11.902], [-1.443, 3.095, 12.06], [-0.798, 5.426, 13.171], [-4.581, 2.739, 13.188], [-3.074, 4.735, 13.252], [-6.934, 3.439, 13.221], [-4.406, 0.755, 13.442], [-0.566, 1.936, 13.512], [-6.408, 1.06, 13.782], [-2.575, 1.632, 13.876], [-5.126, 4.631, 14.573], [-1.276, 3.544, 14.586], [-7.26, 4.803, 14.84], [-3.413, 3.379, 14.874], [-4.576, 1.687, 15.329], [-0.702, 1.01, 15.342], [-2.902, 5.244, 15.644], [-6.752, 2.912, 15.614], [-2.409, 2.509, 16.47], [-6.256, 0.192, 16.466], [-0.731, 4.438, 16.735], [-4.582, 3.698, 16.731], [-1.877, 0.622, 17.206], [-5.741, 2.085, 17.182], [-0.234, 1.812, 17.517], [-4.083, 0.916, 17.522], [-2.748, 4.424, 18.102], [-6.58, 3.732, 18.106], [-1.056, 3.382, 18.475], [-4.886, 4.768, 18.479], [-2.269, 1.773, 18.836], [-6.111, 0.944, 18.823], [-0.651, 5.295, 19.084], [-4.489, 2.854, 19.116], [-7.674, 2.604, 20.01], [-3.836, 0.112, 20.039], [-6.061, 4.546, 20.356], [-2.218, 3.635, 20.338]]}}, {"contact_face": "(100)", "contact_strains_percent": [2.3, -4.3], "area_angstrom2": 83.7, "formula": "B30Ni104Si105", "electron_barrier_eV": 0.56, "hole_barrier_eV": 0.56, "interface_energy_J_per_m2": 0.11, "rough_electron_barriers_at_the_semiconductors_upper_and_lower_faces_from_the_field_in_its_middle_eV": [0.5, 0.62], "k_mesh": [4, 4, 1], "largest_force_eV_per_angstrom": 0.067, "relaxation_settled": true, "thickest_mixed_layer_angstrom": 2.3, "contact_atoms": 134, "contact_atoms_over_3.6_angstrom_from_the_semiconductors": 76, "structure_from_the_learned_potential": {"lattice_angstrom": [[7.693, 0.0, 0.0], [0.0, 10.879, 0.0], [1.981, 2.633, 39.054]], "species": ["Ni", "Ni", "Ni", "Ni", "Ni", "Ni", "B", "B", "B", "Ni", "Ni", "Ni", "Ni", "Ni", "Ni", "B", "B", "Ni", "Ni", "Ni", "Ni", "Ni", "Si", "Ni", "Si", "Ni", "Si", "Ni", "Ni", "Ni", "Si", "Si", "Si", "Si", "Si", "Si", "Ni", "Ni", "Si", "Si", "Si", "Si", "Si", "Si", "Si", "Si", "Si", "Si", "Si", "Si", "Si", "Si", "Si", "Si", "Si", "Si", "Si", "Si", "Si", "Si", "Si", "Si", "Si", "Si", "Si", "Si", "Si", "Si", "Si", "Si", "Si", "Si", "Si", "Si", "Si", "Si", "Si", "Si", "Si", "Si", "Si", "Si", "Si", "Si", "Si", "Si", "Si", "Si", "Si", "Si", "Si", "Si", "Si", "Si", "Si", "Si", "Si", "Si", "Si", "Si", "Si", "Si", "Si", "Si", "Si", "Si", "Si", "Si", "Si", "Si", "Si", "Si", "Si", "Si", "Si", "Si", "Si", "Si", "Si", "Si", "Si", "Si", "Si", "Si", "Si", "Si", "Ni", "Ni", "Si", "Si", "Si", "Si", "Si", "Si", "Si", "Si", "B", "Ni", "Ni", "Ni", "Ni", "Ni", "Ni", "Ni", "Ni", "Ni", "Ni", "Ni", "Ni", "B", "B", "B", "Ni", "Ni", "Ni", "Ni", "Ni", "Ni", "B", "B", "B", "Ni", "Ni", "Ni", "Ni", "Ni", "Ni", "Ni", "Ni", "Ni", "Ni", "Ni", "Ni", "B", "B", "B", "Ni", "Ni", "Ni", "Ni", "Ni", "Ni", "B", "B", "B", "Ni", "Ni", "Ni", "Ni", "Ni", "Ni", "Ni", "Ni", "Ni", "Ni", "Ni", "Ni", "B", "B", "B", "Ni", "Ni", "Ni", "Ni", "Ni", "Ni", "B", "B", "B", "Ni", "Ni", "Ni", "Ni", "Ni", "Ni", "Ni", "Ni", "Ni", "Ni", "Ni", "Ni", "B", "B", "B", "Ni", "Ni", "Ni", "Ni", "Ni", "Ni", "B", "B", "B", "Ni", "Ni", "Ni", "Ni", "Ni", "Ni"], "cartesian_positions_angstrom": [[1.296, 5.058, -15.148], [3.847, 1.486, -15.132], [6.425, 8.696, -15.132], [6.986, 3.698, -15.094], [4.438, 7.341, -15.047], [1.889, 0.103, -15.011], [3.335, 5.459, -14.757], [0.858, 9.092, -14.752], [5.937, 1.877, -14.764], [4.085, 9.805, -14.382], [1.641, 2.582, -14.297], [6.94, 5.941, -14.095], [2.274, 6.955, -13.906], [7.449, 10.64, -13.86], [4.827, 3.274, -13.764], [0.408, 4.292, -13.524], [3.19, 0.561, -13.504], [4.643, 5.651, -13.26], [5.15, 0.775, -13.149], [0.112, 8.036, -13.096], [7.178, 2.314, -13.12], [2.502, 4.468, -13.105], [5.859, 9.353, -13.11], [2.032, 9.578, -12.994], [1.231, 0.973, -12.745], [4.125, 7.932, -12.653], [6.159, 6.793, -12.047], [3.138, 2.151, -12.04], [0.724, 5.803, -11.951], [6.469, 4.406, -11.94], [2.06, 7.667, -11.778], [3.971, 10.04, -11.818], [0.962, 3.458, -11.627], [0.173, 9.74, -11.599], [5.529, 2.337, -11.555], [4.106, 4.295, -11.536], [5.819, 8.782, -10.938], [2.074, 0.05, -10.834], [1.884, 2.014, -9.933], [7.473, 5.346, -9.836], [1.823, 6.668, -9.686], [5.701, 6.894, -9.552], [0.116, 0.084, -9.566], [4.008, 10.696, -9.562], [3.829, 5.467, -9.525], [5.8, 1.308, -9.503], [1.872, 8.096, -7.752], [-0.015, 4.107, -7.785], [1.948, 2.816, -7.728], [0.041, 9.55, -7.681], [5.808, 8.199, -7.635], [5.782, 2.73, -7.652], [3.885, 4.115, -7.638], [3.82, 9.418, -7.643], [5.798, 6.798, -5.746], [5.77, 1.347, -5.758], [1.911, 6.793, -5.784], [1.925, 1.386, -5.816], [0.017, 0.014, -5.757], [0.001, 5.422, -5.802], [3.828, -0.006, -5.779], [3.858, 5.47, -5.736], [0.0, 9.519, -3.846], [0.0, 4.08, -3.846], [3.846, 9.519, -3.846], [3.846, 4.08, -3.846], [1.923, 2.72, -3.846], [1.923, 8.159, -3.846], [5.77, 2.72, -3.846], [5.77, 8.159, -3.846], [1.923, 1.36, -1.923], [1.923, 6.8, -1.923], [5.77, 1.36, -1.923], [5.77, 6.8, -1.923], [3.846, 5.44, -1.923], [3.846, 0.0, -1.923], [0.0, 5.44, -1.923], [0.0, 0.0, -1.923], [3.846, 4.08, 0.0], [3.846, 9.519, 0.0], [0.0, 4.08, 0.0], [0.0, 9.519, 0.0], [5.77, 8.159, 0.0], [5.77, 2.72, 0.0], [1.923, 8.159, 0.0], [1.923, 2.72, 0.0], [5.77, 6.8, 1.923], [5.77, 1.36, 1.923], [1.923, 6.8, 1.923], [1.923, 1.36, 1.923], [0.0, 0.0, 1.923], [0.0, 5.44, 1.923], [3.846, 0.0, 1.923], [3.846, 5.44, 1.923], [0.0, 9.519, 3.846], [0.0, 4.08, 3.846], [3.846, 9.519, 3.846], [3.846, 4.08, 3.846], [1.923, 2.72, 3.846], [1.923, 8.159, 3.846], [5.77, 2.72, 3.846], [5.77, 8.159, 3.846], [1.908, 1.392, 5.81], [1.912, 6.79, 5.771], [5.776, 1.37, 5.772], [5.775, 6.758, 5.726], [3.831, 5.428, 5.785], [3.832, 0.038, 5.73], [0.01, 5.406, 5.815], [0.004, 0.01, 5.763], [5.754, 8.171, 7.57], [3.842, 9.501, 7.578], [5.787, 2.756, 7.687], [-0.008, 9.502, 7.662], [3.813, 4.038, 7.716], [1.921, 8.162, 7.68], [1.897, 2.685, 7.818], [0.016, 4.1, 7.826], [5.709, 6.776, 9.416], [3.875, -0.043, 9.47], [0.006, 10.824, 9.602], [5.722, 1.45, 9.62], [1.915, 6.852, 9.632], [3.818, 5.304, 9.687], [1.943, 1.265, 9.733], [7.665, 5.512, 9.758], [3.764, 7.146, 11.032], [5.972, 10.457, 11.05], [5.821, 8.121, 11.318], [3.897, 9.508, 11.393], [5.488, 2.378, 11.793], [0.308, 9.801, 11.888], [1.747, 7.853, 11.91], [3.926, 4.756, 12.034], [1.955, 1.884, 12.044], [7.398, 5.284, 12.145], [6.583, 0.802, 12.603], [1.832, 4.082, 12.599], [7.583, 2.669, 12.669], [4.49, 0.452, 12.776], [5.33, 6.372, 12.816], [7.311, 7.701, 12.836], [2.402, 9.994, 12.857], [3.756, 2.713, 13.262], [5.79, 4.089, 13.381], [3.378, 7.716, 13.475], [1.387, 6.256, 13.52], [0.641, 0.549, 13.543], [6.413, 9.929, 13.57], [2.771, 0.878, 13.814], [5.436, 8.091, 13.864], [0.343, 4.307, 13.915], [3.602, 5.101, 14.265], [1.158, 8.65, 14.377], [6.124, 1.552, 14.362], [1.65, 2.501, 14.565], [4.253, 9.644, 14.6], [6.908, 5.946, 14.642], [4.997, 3.106, 15.042], [2.586, 6.689, 15.087], [0.012, 10.221, 15.126], [3.986, 1.217, 15.339], [2.074, 10.667, 15.389], [4.68, 7.036, 15.396], [6.642, 8.401, 15.423], [7.166, 3.438, 15.429], [1.467, 4.816, 15.483], [0.834, 7.032, 16.176], [3.34, 3.427, 16.147], [5.923, 10.684, 16.106], [2.787, 8.414, 16.166], [5.291, 4.804, 16.126], [0.184, 1.173, 16.111], [6.392, 6.662, 16.469], [1.231, 3.032, 16.46], [3.814, 10.324, 16.443], [3.017, 6.018, 16.946], [5.517, 2.402, 16.905], [0.43, 9.656, 16.973], [4.923, 8.759, 17.223], [7.449, 5.123, 17.25], [2.339, 1.486, 17.216], [1.533, 8.11, 17.725], [4.086, 4.465, 17.713], [6.636, 0.86, 17.69], [5.16, 6.342, 18.034], [-0.001, 2.71, 18.012], [2.588, 9.976, 18.024], [7.1, 7.729, 18.037], [1.952, 4.095, 18.032], [4.531, 0.474, 18.015], [1.304, 6.345, 18.752], [3.853, 2.716, 18.756], [6.422, 9.985, 18.754], [3.262, 7.718, 18.758], [5.805, 4.088, 18.766], [0.681, 0.478, 18.759], [5.364, 8.105, 19.069], [0.232, 4.462, 19.082], [2.793, 0.85, 19.07], [3.624, 5.125, 19.553], [6.184, 1.501, 19.546], [1.08, 8.741, 19.568], [4.262, 9.647, 19.84], [6.847, 6.017, 19.855], [1.702, 2.4, 19.847], [2.526, 6.677, 20.325], [5.087, 3.036, 20.328], [7.666, 10.29, 20.318], [6.606, 8.422, 20.623], [1.467, 4.802, 20.637], [4.025, 1.168, 20.639], [4.66, 7.047, 20.65], [7.213, 3.412, 20.649], [2.079, 10.672, 20.649], [0.803, 7.059, 21.402], [3.364, 3.424, 21.38], [5.927, 10.674, 21.338], [2.76, 8.418, 21.4], [5.32, 4.793, 21.366], [0.195, 1.169, 21.374], [6.404, 6.693, 21.702], [1.254, 3.051, 21.701], [3.796, 10.275, 21.686], [3.008, 5.995, 22.151], [5.554, 2.369, 22.165], [0.398, 9.646, 22.178], [4.942, 8.759, 22.451], [7.483, 5.116, 22.434], [2.36, 1.506, 22.469], [1.491, 8.136, 22.968], [4.086, 4.476, 22.935], [6.651, 0.805, 22.9], [5.188, 6.35, 23.261], [0.03, 2.723, 23.279], [2.559, 9.952, 23.292], [7.117, 7.738, 23.335], [1.967, 4.096, 23.284], [4.507, 0.432, 23.246]]}, "structure_relaxed_in_r2scan": {"lattice_angstrom": [[7.693, 0.0, 0.0], [0.0, 10.879, 0.0], [1.969, 2.638, 39.015]], "species": ["Ni", "Ni", "Ni", "Ni", "Ni", "Ni", "B", "B", "B", "Ni", "Ni", "Ni", "Ni", "Ni", "Ni", "B", "B", "Ni", "Ni", "Ni", "Ni", "Ni", "Si", "Ni", "Si", "Ni", "Si", "Ni", "Ni", "Ni", "Si", "Si", "Si", "Si", "Si", "Si", "Ni", "Ni", "Si", "Si", "Si", "Si", "Si", "Si", "Si", "Si", "Si", "Si", "Si", "Si", "Si", "Si", "Si", "Si", "Si", "Si", "Si", "Si", "Si", "Si", "Si", "Si", "Si", "Si", "Si", "Si", "Si", "Si", "Si", "Si", "Si", "Si", "Si", "Si", "Si", "Si", "Si", "Si", "Si", "Si", "Si", "Si", "Si", "Si", "Si", "Si", "Si", "Si", "Si", "Si", "Si", "Si", "Si", "Si", "Si", "Si", "Si", "Si", "Si", "Si", "Si", "Si", "Si", "Si", "Si", "Si", "Si", "Si", "Si", "Si", "Si", "Si", "Si", "Si", "Si", "Si", "Si", "Si", "Si", "Si", "Si", "Si", "Si", "Si", "Si", "Si", "Ni", "Ni", "Si", "Si", "Si", "Si", "Si", "Si", "Si", "Si", "B", "Ni", "Ni", "Ni", "Ni", "Ni", "Ni", "Ni", "Ni", "Ni", "Ni", "Ni", "Ni", "B", "B", "B", "Ni", "Ni", "Ni", "Ni", "Ni", "Ni", "B", "B", "B", "Ni", "Ni", "Ni", "Ni", "Ni", "Ni", "Ni", "Ni", "Ni", "Ni", "Ni", "Ni", "B", "B", "B", "Ni", "Ni", "Ni", "Ni", "Ni", "Ni", "B", "B", "B", "Ni", "Ni", "Ni", "Ni", "Ni", "Ni", "Ni", "Ni", "Ni", "Ni", "Ni", "Ni", "B", "B", "B", "Ni", "Ni", "Ni", "Ni", "Ni", "Ni", "B", "B", "B", "Ni", "Ni", "Ni", "Ni", "Ni", "Ni", "Ni", "Ni", "Ni", "Ni", "Ni", "Ni", "B", "B", "B", "Ni", "Ni", "Ni", "Ni", "Ni", "Ni", "B", "B", "B", "Ni", "Ni", "Ni", "Ni", "Ni", "Ni"], "cartesian_positions_angstrom": [[1.295, 5.074, -15.143], [3.85, 1.487, -15.124], [6.434, 8.702, -15.133], [6.998, 3.7, -15.096], [4.446, 7.349, -15.039], [1.898, 0.108, -15.007], [3.339, 5.482, -14.749], [0.887, 9.076, -14.745], [5.956, 1.858, -14.76], [4.086, 9.801, -14.381], [1.648, 2.59, -14.278], [6.936, 5.95, -14.095], [2.258, 6.971, -13.934], [7.451, 10.665, -13.885], [4.855, 3.27, -13.794], [0.396, 4.305, -13.518], [3.202, 0.559, -13.478], [4.662, 5.65, -13.273], [5.158, 0.76, -13.136], [0.124, 8.026, -13.101], [7.182, 2.312, -13.11], [2.511, 4.484, -13.12], [5.868, 9.36, -13.121], [2.042, 9.582, -12.992], [1.242, 0.969, -12.744], [4.117, 7.946, -12.668], [6.159, 6.786, -12.048], [3.148, 2.167, -12.066], [0.731, 5.784, -11.95], [6.47, 4.412, -11.936], [2.073, 7.65, -11.784], [3.982, 10.039, -11.8], [0.978, 3.429, -11.64], [0.18, 9.751, -11.63], [5.512, 2.347, -11.549], [4.114, 4.301, -11.537], [5.86, 8.756, -10.967], [2.035, 0.032, -10.807], [1.907, 2.009, -9.943], [7.451, 5.338, -9.847], [1.799, 6.673, -9.683], [5.704, 6.899, -9.536], [0.075, 0.026, -9.567], [3.97, 10.728, -9.556], [3.819, 5.489, -9.532], [5.793, 1.304, -9.504], [1.863, 8.089, -7.746], [-0.012, 4.106, -7.793], [1.946, 2.8, -7.729], [0.024, 9.533, -7.667], [5.789, 8.197, -7.612], [5.785, 2.729, -7.658], [3.88, 4.113, -7.65], [3.805, 9.428, -7.646], [5.79, 6.793, -5.738], [5.766, 1.347, -5.761], [1.908, 6.789, -5.781], [1.923, 1.382, -5.812], [0.015, 0.013, -5.759], [-0.001, 5.42, -5.807], [3.823, -0.008, -5.778], [3.854, 5.462, -5.741], [0.0, 9.519, -3.846], [0.0, 4.08, -3.846], [3.846, 9.519, -3.846], [3.846, 4.08, -3.846], [1.923, 2.72, -3.846], [1.923, 8.159, -3.846], [5.77, 2.72, -3.846], [5.77, 8.159, -3.846], [1.923, 1.36, -1.923], [1.923, 6.8, -1.923], [5.77, 1.36, -1.923], [5.77, 6.8, -1.923], [3.846, 5.44, -1.923], [3.846, 0.0, -1.923], [0.0, 5.44, -1.923], [0.0, 0.0, -1.923], [3.846, 4.08, 0.0], [3.846, 9.519, 0.0], [0.0, 4.08, 0.0], [0.0, 9.519, 0.0], [5.77, 8.159, 0.0], [5.77, 2.72, 0.0], [1.923, 8.159, 0.0], [1.923, 2.72, 0.0], [5.77, 6.8, 1.923], [5.77, 1.36, 1.923], [1.923, 6.8, 1.923], [1.923, 1.36, 1.923], [0.0, 0.0, 1.923], [0.0, 5.44, 1.923], [3.846, 0.0, 1.923], [3.846, 5.44, 1.923], [0.0, 9.519, 3.846], [0.0, 4.08, 3.846], [3.846, 9.519, 3.846], [3.846, 4.08, 3.846], [1.923, 2.72, 3.846], [1.923, 8.159, 3.846], [5.77, 2.72, 3.846], [5.77, 8.159, 3.846], [1.908, 1.39, 5.811], [1.913, 6.79, 5.773], [5.776, 1.366, 5.772], [5.778, 6.761, 5.731], [3.832, 5.427, 5.79], [3.831, 0.035, 5.735], [0.011, 5.402, 5.822], [0.007, 0.007, 5.77], [5.759, 8.176, 7.576], [3.845, 9.511, 7.592], [5.781, 2.744, 7.691], [-0.001, 9.51, 7.678], [3.815, 4.038, 7.72], [1.924, 8.162, 7.683], [1.9, 2.68, 7.82], [0.015, 4.091, 7.831], [5.719, 6.786, 9.422], [3.878, -0.042, 9.496], [0.014, 10.838, 9.616], [5.734, 1.454, 9.637], [1.915, 6.857, 9.635], [3.819, 5.329, 9.681], [1.953, 1.276, 9.752], [7.667, 5.511, 9.753], [3.754, 7.159, 11.047], [5.976, 10.471, 11.066], [5.828, 8.127, 11.31], [3.926, 9.508, 11.426], [5.483, 2.365, 11.822], [0.307, 9.792, 11.91], [1.729, 7.847, 11.912], [3.921, 4.751, 12.031], [1.965, 1.9, 12.063], [7.397, 5.292, 12.14], [6.607, 0.817, 12.61], [1.848, 4.084, 12.645], [7.589, 2.66, 12.688], [4.494, 0.457, 12.827], [5.325, 6.358, 12.825], [7.305, 7.696, 12.846], [2.392, 9.997, 12.849], [3.763, 2.716, 13.31], [5.8, 4.087, 13.392], [3.382, 7.73, 13.476], [1.41, 6.254, 13.526], [0.633, 0.544, 13.576], [6.407, 9.938, 13.576], [2.767, 0.878, 13.826], [5.448, 8.078, 13.862], [0.327, 4.31, 13.912], [3.61, 5.095, 14.282], [1.174, 8.642, 14.391], [6.123, 1.544, 14.384], [1.644, 2.498, 14.575], [4.254, 9.636, 14.605], [6.918, 5.958, 14.639], [5.004, 3.112, 15.05], [2.59, 6.693, 15.092], [0.02, 10.212, 15.129], [3.996, 1.202, 15.355], [2.089, 10.648, 15.396], [4.693, 7.02, 15.386], [6.668, 8.384, 15.417], [7.17, 3.432, 15.439], [1.471, 4.804, 15.478], [0.848, 7.02, 16.18], [3.344, 3.42, 16.151], [5.929, 10.665, 16.115], [2.803, 8.404, 16.182], [5.294, 4.806, 16.134], [0.19, 1.166, 16.117], [6.393, 6.664, 16.473], [1.231, 3.037, 16.469], [3.819, 10.315, 16.452], [3.022, 6.013, 16.945], [5.512, 2.411, 16.921], [0.43, 9.662, 16.978], [4.94, 8.75, 17.202], [7.452, 5.124, 17.236], [2.337, 1.487, 17.2], [1.532, 8.11, 17.72], [4.088, 4.461, 17.712], [6.635, 0.862, 17.682], [5.159, 6.349, 18.026], [-0.011, 2.726, 17.996], [2.583, 9.986, 18.015], [7.104, 7.735, 18.024], [1.95, 4.104, 18.022], [4.524, 0.486, 17.999], [1.306, 6.347, 18.747], [3.847, 2.723, 18.755], [6.42, 9.992, 18.742], [3.261, 7.725, 18.744], [5.801, 4.098, 18.761], [0.674, 0.491, 18.75], [5.367, 8.105, 19.056], [0.234, 4.463, 19.069], [2.79, 0.854, 19.058], [3.627, 5.122, 19.556], [6.182, 1.505, 19.536], [1.085, 8.737, 19.564], [4.261, 9.653, 19.807], [6.849, 6.02, 19.836], [1.695, 2.411, 19.819], [2.531, 6.681, 20.309], [5.086, 3.045, 20.312], [7.669, 10.291, 20.298], [6.611, 8.418, 20.599], [1.471, 4.8, 20.623], [4.026, 1.168, 20.619], [4.665, 7.043, 20.624], [7.214, 3.41, 20.627], [2.08, 10.667, 20.622], [0.808, 7.05, 21.388], [3.371, 3.415, 21.369], [5.932, 10.673, 21.306], [2.765, 8.413, 21.375], [5.321, 4.796, 21.359], [0.199, 1.166, 21.354], [6.399, 6.697, 21.682], [1.252, 3.049, 21.671], [3.795, 10.274, 21.651], [3.007, 6.009, 22.147], [5.55, 2.376, 22.15], [0.392, 9.645, 22.157], [4.943, 8.764, 22.416], [7.479, 5.111, 22.407], [2.36, 1.51, 22.438], [1.49, 8.141, 22.933], [4.082, 4.481, 22.913], [6.652, 0.8, 22.864], [5.181, 6.364, 23.238], [0.027, 2.724, 23.247], [2.549, 9.964, 23.238], [7.113, 7.746, 23.308], [1.964, 4.106, 23.245], [4.509, 0.44, 23.191]]}}, {"contact_face": "(010)", "contact_strains_percent": [-1.0, -5.3], "area_angstrom2": 83.7, "formula": "B24Ni90Si105", "electron_barrier_eV": 0.58, "hole_barrier_eV": 0.54, "interface_energy_J_per_m2": -0.19, "rough_electron_barriers_at_the_semiconductors_upper_and_lower_faces_from_the_field_in_its_middle_eV": [0.48, 0.67], "depth_of_the_deepest_atom_whose_bonding_differs_from_the_bulks_angstrom": 3.7, "k_mesh": [4, 2, 1], "largest_force_eV_per_angstrom": 0.072, "relaxation_settled": true, "thickest_mixed_layer_angstrom": 3.1, "contact_atoms": 114, "contact_atoms_over_3.6_angstrom_from_the_semiconductors": 49, "structure_from_the_learned_potential": {"lattice_angstrom": [[3.846, 5.44, 0.0], [-11.539, 5.44, 0.0], [6.064, -0.748, 36.36]], "species": ["B", "B", "B", "B", "Ni", "Ni", "B", "Ni", "Ni", "Ni", "Ni", "B", "Ni", "B", "B", "Ni", "Ni", "Ni", "Ni", "Ni", "Ni", "Ni", "Ni", "Si", "Ni", "Ni", "Si", "Ni", "Si", "Si", "Ni", "Ni", "Si", "Ni", "Si", "Si", "Ni", "Si", "Ni", "Ni", "Si", "Si", "Ni", "Si", "Si", "Si", "Si", "Si", "Si", "Si", "Si", "Si", "Si", "Si", "Si", "Si", "Si", "Si", "Si", "Si", "Si", "Si", "Si", "Si", "Si", "Si", "Si", "Si", "Si", "Si", "Si", "Si", "Si", "Si", "Si", "Si", "Si", "Si", "Si", "Si", "Si", "Si", "Si", "Si", "Si", "Si", "Si", "Si", "Si", "Si", "Si", "Si", "Si", "Si", "Si", "Si", "Si", "Si", "Si", "Si", "Si", "Si", "Si", "Si", "Si", "Si", "Si", "Si", "Si", "Si", "Si", "Si", "Si", "Si", "Si", "Si", "Si", "Si", "Si", "Si", "Si", "Si", "Si", "Si", "Si", "Si", "Si", "Si", "Si", "Ni", "Ni", "Si", "Ni", "Si", "Si", "Si", "Si", "Si", "Si", "Ni", "Ni", "Ni", "Ni", "Ni", "Ni", "Si", "Si", "Ni", "Ni", "Ni", "Ni", "Ni", "Ni", "Ni", "Ni", "Ni", "Ni", "Ni", "B", "Ni", "B", "Ni", "Ni", "B", "B", "Ni", "B", "B", "Ni", "B", "B", "Ni", "Ni", "Ni", "Ni", "Ni", "Ni", "Ni", "Ni", "Ni", "Ni", "Ni", "Ni", "Ni", "Ni", "Ni", "Ni", "B", "B", "B", "B", "Ni", "Ni", "Ni", "Ni", "Ni", "Ni", "Ni", "Ni", "B", "B", "B", "B", "Ni", "Ni", "Ni", "Ni", "Ni", "Ni", "Ni", "Ni", "Ni", "Ni", "Ni", "Ni", "Ni", "Ni", "Ni", "Ni"], "cartesian_positions_angstrom": [[-5.143, 5.047, -14.749], [-7.809, 6.128, -14.854], [2.833, 4.72, -14.76], [0.795, 2.624, -14.7], [-1.747, 5.298, -14.64], [-9.708, 6.442, -14.728], [-0.219, 6.629, -14.656], [-6.692, 3.863, -14.687], [-4.98, 7.832, -14.558], [-0.732, 1.267, -14.555], [0.883, 5.028, -14.575], [-3.037, 7.294, -14.483], [-7.41, 8.094, -14.592], [-5.934, 9.531, -14.494], [-1.911, 3.285, -14.417], [-3.924, 3.6, -14.372], [-4.08, 5.861, -13.294], [2.216, 3.348, -13.324], [-7.303, 10.332, -13.312], [-0.288, 3.252, -13.152], [-8.453, 5.054, -13.196], [-2.727, 1.806, -13.165], [-1.442, 7.276, -13.197], [-6.44, 6.539, -13.159], [-3.652, 8.051, -12.56], [-2.265, 4.414, -12.501], [-10.2, 6.784, -12.552], [-5.942, 4.437, -12.523], [1.082, 5.126, -12.297], [-4.04, 3.304, -11.926], [-6.052, 8.54, -12.051], [-0.758, 1.085, -11.639], [-2.627, 6.4, -11.469], [-8.2, 7.197, -11.419], [-8.09, 9.481, -11.366], [-7.898, 4.209, -11.167], [1.171, 3.14, -11.056], [-1.183, 3.234, -10.96], [-0.074, 6.66, -10.974], [-5.784, 2.963, -10.495], [-4.966, 5.473, -10.822], [-6.141, 7.331, -10.06], [-3.069, 4.593, -10.082], [0.31, 4.839, -9.664], [-9.8, 6.956, -9.542], [-2.012, 1.357, -9.575], [3.772, 5.458, -9.514], [-7.834, 5.712, -9.451], [-1.695, 6.331, -9.31], [-3.762, 4.133, -7.907], [-5.786, 8.217, -7.842], [-5.728, 2.776, -7.838], [-1.943, 2.689, -7.638], [-7.69, 4.129, -7.698], [-7.734, 9.514, -7.628], [1.912, 2.702, -7.542], [0.002, 4.016, -7.52], [-5.748, 6.826, -5.861], [-1.947, 6.868, -5.821], [-9.59, 6.743, -5.702], [-1.93, 1.338, -5.731], [-7.653, 5.429, -5.749], [-3.836, 5.434, -5.876], [-11.539, 5.441, -5.734], [-0.038, 5.491, -5.726], [-7.693, 4.08, -3.846], [-3.846, 4.08, -3.846], [-7.693, 9.519, -3.846], [0.0, 4.08, -3.846], [-5.77, 8.159, -3.846], [-5.77, 2.72, -3.846], [-9.616, 8.159, -3.846], [-1.923, 2.72, -3.846], [-5.77, 6.8, -1.923], [-1.923, 6.8, -1.923], [-9.616, 6.8, -1.923], [-1.923, 1.36, -1.923], [-7.693, 5.44, -1.923], [-3.846, 5.44, -1.923], [-11.539, 5.44, -1.923], [0.0, 5.44, -1.923], [-7.693, 4.08, 0.0], [-3.846, 4.08, 0.0], [-7.693, 9.519, 0.0], [0.0, 4.08, 0.0], [-5.77, 8.159, 0.0], [-5.77, 2.72, 0.0], [-9.616, 8.159, 0.0], [-1.923, 2.72, 0.0], [-5.77, 6.8, 1.923], [-1.923, 6.8, 1.923], [-9.616, 6.8, 1.923], [-1.923, 1.36, 1.923], [-7.693, 5.44, 1.923], [-3.846, 5.44, 1.923], [-11.539, 5.44, 1.923], [0.0, 5.44, 1.923], [-7.693, 4.08, 3.846], [-3.846, 4.08, 3.846], [-7.693, 9.519, 3.846], [0.0, 4.08, 3.846], [-5.77, 8.159, 3.846], [-5.77, 2.72, 3.846], [-9.616, 8.159, 3.846], [-1.923, 2.72, 3.846], [-5.785, 6.788, 5.775], [-1.904, 6.766, 5.737], [-9.631, 6.83, 5.797], [-1.925, 1.372, 5.815], [-7.719, 5.462, 5.751], [-3.847, 5.459, 5.729], [-11.546, 5.459, 5.76], [0.018, 5.41, 5.795], [-3.866, 4.015, 7.56], [-5.802, 2.721, 7.6], [-7.705, 9.536, 7.669], [-5.79, 8.201, 7.662], [0.0, 4.076, 7.757], [-9.591, 8.173, 7.757], [-7.692, 4.068, 7.624], [-1.934, 2.715, 7.788], [-3.828, 5.231, 9.509], [-2.002, 6.85, 9.521], [-11.495, 5.54, 9.497], [-0.084, 5.508, 9.64], [-9.48, 6.711, 9.598], [-5.728, 7.389, 9.852], [-1.787, 1.506, 9.84], [-7.718, 5.131, 9.699], [-5.716, 5.358, 10.812], [-3.807, 6.972, 11.055], [-6.128, 3.199, 11.326], [1.11, 5.715, 11.519], [-4.781, 9.085, 11.41], [-3.175, 4.789, 11.677], [-0.71, 4.296, 11.658], [-7.065, 7.104, 11.832], [3.621, 5.377, 11.829], [-9.631, 7.257, 11.881], [-1.482, 6.636, 11.943], [-1.156, 2.126, 12.015], [-7.028, 4.833, 12.789], [-9.759, 4.871, 12.822], [-8.147, 8.857, 12.853], [0.943, 3.522, 12.887], [-3.357, 1.97, 12.899], [-4.953, 6.147, 12.979], [-4.798, 3.828, 13.136], [-3.451, 7.881, 13.4], [-2.304, 3.92, 13.523], [-6.007, 8.065, 13.625], [2.286, 5.498, 13.675], [0.612, 1.295, 13.742], [-8.312, 6.616, 13.727], [-0.289, 5.424, 13.72], [-1.403, 7.367, 14.755], [-8.382, 4.264, 14.854], [-6.24, 5.875, 14.924], [-6.427, 3.826, 14.673], [-3.647, 5.586, 14.81], [-3.752, 3.316, 14.875], [-7.27, 9.989, 14.957], [-0.481, 3.194, 14.973], [1.027, 4.51, 14.906], [-9.593, 5.801, 15.014], [2.098, 2.917, 15.016], [-7.515, 8.011, 14.98], [-4.715, 7.247, 14.97], [-2.7, 1.671, 15.044], [-1.712, 5.357, 15.058], [-0.786, 1.227, 15.143], [-3.359, 8.023, 16.114], [-8.216, 6.61, 16.229], [2.319, 5.228, 16.232], [-2.451, 3.928, 16.201], [-5.972, 8.105, 16.183], [0.768, 1.276, 16.292], [-0.171, 5.383, 16.24], [-5.067, 4.013, 16.114], [-7.087, 4.759, 17.073], [-8.037, 8.821, 17.106], [-1.315, 2.033, 17.102], [-2.265, 6.158, 16.989], [-9.648, 4.833, 17.074], [0.906, 3.47, 17.128], [-3.913, 2.188, 17.067], [-4.835, 6.234, 17.008], [-8.319, 5.603, 18.337], [2.237, 4.216, 18.372], [-2.574, 2.928, 18.336], [-3.517, 6.983, 18.289], [-4.616, 8.578, 18.342], [-9.417, 7.192, 18.404], [1.156, 5.822, 18.343], [-3.662, 4.529, 18.301], [-5.872, 2.891, 18.296], [-6.818, 6.95, 18.347], [-0.091, 0.093, 18.397], [-1.044, 4.211, 18.35], [-6.558, 8.952, 18.42], [0.183, 2.078, 18.4], [-0.762, 6.198, 18.267], [-5.59, 4.892, 18.334], [-9.622, 4.904, 19.652], [0.913, 3.475, 19.666], [-3.908, 2.14, 19.565], [-4.844, 6.28, 19.58], [-7.064, 4.808, 19.648], [-8.08, 8.842, 19.677], [-1.373, 2.002, 19.607], [-2.241, 6.134, 19.554], [-6.008, 8.122, 20.518], [0.684, 1.291, 20.56], [-0.17, 5.409, 20.459], [-4.966, 4.035, 20.429], [-3.352, 8.007, 20.439], [-8.185, 6.68, 20.578], [2.312, 5.263, 20.55], [-2.481, 3.901, 20.445]]}, "structure_relaxed_in_r2scan": {"lattice_angstrom": [[3.846, 5.44, 0.0], [-11.539, 5.44, 0.0], [6.066, -0.749, 36.375]], "species": ["B", "B", "B", "B", "Ni", "Ni", "B", "Ni", "Ni", "Ni", "Ni", "B", "Ni", "B", "B", "Ni", "Ni", "Ni", "Ni", "Ni", "Ni", "Ni", "Ni", "Si", "Ni", "Ni", "Si", "Ni", "Si", "Si", "Ni", "Ni", "Si", "Ni", "Si", "Si", "Ni", "Si", "Ni", "Ni", "Si", "Si", "Ni", "Si", "Si", "Si", "Si", "Si", "Si", "Si", "Si", "Si", "Si", "Si", "Si", "Si", "Si", "Si", "Si", "Si", "Si", "Si", "Si", "Si", "Si", "Si", "Si", "Si", "Si", "Si", "Si", "Si", "Si", "Si", "Si", "Si", "Si", "Si", "Si", "Si", "Si", "Si", "Si", "Si", "Si", "Si", "Si", "Si", "Si", "Si", "Si", "Si", "Si", "Si", "Si", "Si", "Si", "Si", "Si", "Si", "Si", "Si", "Si", "Si", "Si", "Si", "Si", "Si", "Si", "Si", "Si", "Si", "Si", "Si", "Si", "Si", "Si", "Si", "Si", "Si", "Si", "Si", "Si", "Si", "Si", "Si", "Si", "Si", "Si", "Ni", "Ni", "Si", "Ni", "Si", "Si", "Si", "Si", "Si", "Si", "Ni", "Ni", "Ni", "Ni", "Ni", "Ni", "Si", "Si", "Ni", "Ni", "Ni", "Ni", "Ni", "Ni", "Ni", "Ni", "Ni", "Ni", "Ni", "B", "Ni", "B", "Ni", "Ni", "B", "B", "Ni", "B", "B", "Ni", "B", "B", "Ni", "Ni", "Ni", "Ni", "Ni", "Ni", "Ni", "Ni", "Ni", "Ni", "Ni", "Ni", "Ni", "Ni", "Ni", "Ni", "B", "B", "B", "B", "Ni", "Ni", "Ni", "Ni", "Ni", "Ni", "Ni", "Ni", "B", "B", "B", "B", "Ni", "Ni", "Ni", "Ni", "Ni", "Ni", "Ni", "Ni", "Ni", "Ni", "Ni", "Ni", "Ni", "Ni", "Ni", "Ni"], "cartesian_positions_angstrom": [[-5.151, 5.056, -14.745], [-7.806, 6.082, -14.841], [2.823, 4.727, -14.767], [0.802, 2.638, -14.692], [-1.737, 5.285, -14.654], [-9.703, 6.44, -14.747], [-0.218, 6.626, -14.658], [-6.725, 3.894, -14.722], [-4.996, 7.805, -14.586], [-0.731, 1.272, -14.589], [0.869, 4.998, -14.585], [-3.039, 7.304, -14.485], [-7.425, 8.077, -14.611], [-5.927, 9.515, -14.482], [-1.917, 3.278, -14.44], [-3.948, 3.581, -14.405], [-4.08, 5.868, -13.28], [2.225, 3.36, -13.309], [-7.313, 10.332, -13.327], [-0.292, 3.233, -13.146], [-8.478, 5.086, -13.159], [-2.732, 1.79, -13.201], [-1.448, 7.24, -13.186], [-6.452, 6.535, -13.16], [-3.648, 8.081, -12.602], [-2.254, 4.424, -12.519], [-10.221, 6.806, -12.571], [-5.946, 4.445, -12.556], [1.098, 5.126, -12.3], [-4.026, 3.31, -11.988], [-6.059, 8.536, -12.068], [-0.783, 1.072, -11.645], [-2.665, 6.404, -11.476], [-8.179, 7.175, -11.41], [-8.101, 9.466, -11.372], [-7.885, 4.204, -11.164], [1.121, 3.143, -11.051], [-1.216, 3.237, -10.963], [0.004, 6.688, -10.977], [-5.747, 2.958, -10.56], [-4.942, 5.448, -10.849], [-6.142, 7.294, -10.058], [-3.039, 4.575, -10.055], [0.357, 4.876, -9.645], [-9.837, 6.959, -9.54], [-1.986, 1.356, -9.539], [3.764, 5.432, -9.512], [-7.873, 5.719, -9.441], [-1.666, 6.336, -9.347], [-3.768, 4.13, -7.885], [-5.782, 8.192, -7.842], [-5.716, 2.764, -7.826], [-1.939, 2.693, -7.619], [-7.69, 4.123, -7.707], [-7.728, 9.495, -7.62], [1.907, 2.695, -7.54], [0.003, 4.033, -7.515], [-5.751, 6.82, -5.852], [-1.955, 6.872, -5.813], [-9.59, 6.738, -5.701], [-1.925, 1.336, -5.721], [-7.652, 5.419, -5.752], [-3.835, 5.432, -5.864], [-11.539, 5.434, -5.736], [-0.042, 5.498, -5.717], [-7.693, 4.08, -3.846], [-3.846, 4.08, -3.846], [-7.693, 9.519, -3.846], [0.0, 4.08, -3.846], [-5.77, 8.159, -3.846], [-5.77, 2.72, -3.846], [-9.616, 8.159, -3.846], [-1.923, 2.72, -3.846], [-5.77, 6.8, -1.923], [-1.923, 6.8, -1.923], [-9.616, 6.8, -1.923], [-1.923, 1.36, -1.923], [-7.693, 5.44, -1.923], [-3.846, 5.44, -1.923], [-11.539, 5.44, -1.923], [0.0, 5.44, -1.923], [-7.693, 4.08, 0.0], [-3.846, 4.08, 0.0], [-7.693, 9.519, 0.0], [0.0, 4.08, 0.0], [-5.77, 8.159, 0.0], [-5.77, 2.72, 0.0], [-9.616, 8.159, 0.0], [-1.923, 2.72, 0.0], [-5.77, 6.8, 1.923], [-1.923, 6.8, 1.923], [-9.616, 6.8, 1.923], [-1.923, 1.36, 1.923], [-7.693, 5.44, 1.923], [-3.846, 5.44, 1.923], [-11.539, 5.44, 1.923], [0.0, 5.44, 1.923], [-7.693, 4.08, 3.846], [-3.846, 4.08, 3.846], [-7.693, 9.519, 3.846], [0.0, 4.08, 3.846], [-5.77, 8.159, 3.846], [-5.77, 2.72, 3.846], [-9.616, 8.159, 3.846], [-1.923, 2.72, 3.846], [-5.779, 6.772, 5.756], [-1.899, 6.767, 5.743], [-9.626, 6.836, 5.794], [-1.926, 1.372, 5.822], [-7.719, 5.462, 5.736], [-3.841, 5.451, 5.731], [-11.54, 5.462, 5.762], [0.019, 5.407, 5.796], [-3.863, 4.029, 7.576], [-5.796, 2.719, 7.613], [-7.688, 9.531, 7.656], [-5.784, 8.179, 7.63], [-0.007, 4.071, 7.751], [-9.585, 8.182, 7.745], [-7.692, 4.06, 7.593], [-1.937, 2.707, 7.804], [-3.838, 5.284, 9.509], [-1.996, 6.867, 9.551], [-11.462, 5.534, 9.481], [-0.091, 5.506, 9.628], [-9.459, 6.726, 9.58], [-5.708, 7.375, 9.822], [-1.773, 1.479, 9.851], [-7.721, 5.125, 9.654], [-5.741, 5.387, 10.821], [-3.826, 7.02, 11.07], [-6.132, 3.222, 11.319], [1.082, 5.741, 11.531], [-4.796, 9.118, 11.335], [-3.203, 4.867, 11.702], [-0.732, 4.293, 11.631], [-7.025, 7.176, 11.84], [3.63, 5.367, 11.811], [-9.597, 7.298, 11.864], [-1.507, 6.67, 11.988], [-1.155, 2.125, 12.046], [-7.072, 4.803, 12.797], [-9.722, 4.852, 12.824], [-8.142, 8.874, 12.88], [0.942, 3.535, 12.877], [-3.357, 1.986, 12.914], [-4.986, 6.151, 12.982], [-4.829, 3.835, 13.14], [-3.468, 7.879, 13.438], [-2.317, 3.938, 13.499], [-6.003, 8.068, 13.661], [2.285, 5.482, 13.67], [0.63, 1.273, 13.698], [-8.3, 6.616, 13.721], [-0.296, 5.413, 13.713], [-1.415, 7.363, 14.754], [-8.396, 4.263, 14.887], [-6.253, 5.868, 14.918], [-6.435, 3.823, 14.702], [-3.666, 5.566, 14.818], [-3.748, 3.304, 14.865], [-7.276, 10.001, 14.963], [-0.488, 3.191, 14.952], [1.022, 4.509, 14.907], [-9.591, 5.814, 15.006], [2.087, 2.906, 15.011], [-7.524, 8.019, 14.996], [-4.714, 7.236, 14.993], [-2.704, 1.642, 15.046], [-1.726, 5.348, 15.045], [-0.778, 1.216, 15.108], [-3.365, 8.024, 16.131], [-8.228, 6.614, 16.227], [2.314, 5.236, 16.232], [-2.457, 3.924, 16.196], [-5.977, 8.093, 16.198], [0.761, 1.264, 16.279], [-0.192, 5.357, 16.236], [-5.057, 3.998, 16.125], [-7.074, 4.774, 17.071], [-8.037, 8.829, 17.099], [-1.307, 2.041, 17.091], [-2.263, 6.16, 16.991], [-9.639, 4.833, 17.075], [0.917, 3.467, 17.121], [-3.904, 2.168, 17.06], [-4.823, 6.23, 17.015], [-8.313, 5.597, 18.341], [2.243, 4.215, 18.377], [-2.572, 2.909, 18.336], [-3.509, 6.988, 18.296], [-4.6, 8.593, 18.357], [-9.403, 7.196, 18.404], [1.17, 5.828, 18.342], [-3.649, 4.526, 18.29], [-5.854, 2.889, 18.295], [-6.804, 6.947, 18.35], [-0.081, 0.1, 18.392], [-1.031, 4.196, 18.353], [-6.553, 8.953, 18.406], [0.189, 2.084, 18.394], [-0.758, 6.187, 18.268], [-5.581, 4.892, 18.331], [-9.627, 4.898, 19.653], [0.931, 3.461, 19.668], [-3.905, 2.125, 19.563], [-4.828, 6.263, 19.581], [-7.052, 4.809, 19.654], [-8.064, 8.845, 19.675], [-1.361, 2.002, 19.61], [-2.239, 6.134, 19.56], [-6.002, 8.103, 20.51], [0.68, 1.284, 20.572], [-0.178, 5.384, 20.453], [-4.966, 4.017, 20.44], [-3.358, 8.007, 20.444], [-8.191, 6.671, 20.572], [2.318, 5.253, 20.566], [-2.512, 3.896, 20.424]]}}], "notes_on_the_results": {"notes": ["in all of its cells the two crystals have mixed, so the interface isn't abrupt: the barrier there is that of the mixed layer found, and not of the contact's own crystal and face, and the interface energy includes the heat of that reaction, as far as this thin cell and short search let it go", "the search could add or remove atoms at the chemical potentials given, as if from a reservoir, and the interface energy includes what that gained; had the two crystals been their only source, with pure elements left over, the same cells would give 0.25 J/m², or less if those elements reacted in turn"]}, "run_times": ["structure search with the learned potential PET-MAD, 4 runs (111 to 272 atoms): 627 to 1,988 s each on 16 vCPUs (AMD EPYC, Intel Xeon).", "r²SCAN relaxation in our DFT code, 3 runs (111 to 239 atoms): 123 to 262 s each on 16 vCPUs (AMD EPYC).", "r²SCAN single point in our DFT code (111 atoms): 566 s on 16 vCPUs (AMD EPYC).", "r²SCAN single point in our DFT code (239 atoms): 712 s on 60 vCPUs (Intel Xeon).", "r²SCAN single point in our DFT code (219 atoms): 472 s on 16 vCPUs (Intel Xeon)."]}